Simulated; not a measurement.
{"formula": "RbLiHg2Cl6", "space_group": "R-3", "property": "spin–orbit splittings at the band edges", "method": {"name": "r²SCAN with spin–orbit coupling", "program": "dft", "known_error": "In our tests on 11 semiconductors with no atom heavier than tellurium, r²SCAN's split-off energies were typically 5% under the measured ones (in Carrier and Wei, arXiv:cond-mat/0403409), while its gaps are usually too narrow, and its spin splittings have had only one test against measurement (Sakano et al., arXiv:1205.3005)."}, "notes": ["The bands, and so the gap, were made self-consistent with spin–orbit coupling, with no atom moved.", "The crystal has an inversion, which with time reversal keeps every level twofold, so no band's spins are split.", "Coordinates of k are in the reciprocal axes of the conventional cell.", "The remaining notes are on the crystal's structure and ground state.", "The gap of a halide in r²SCAN+rVV10 is typically 25 to 35% too narrow, by our tests."], "structure": {"cell": {"a": 6.6, "c": 23.373}, "sites": [["Rb", "3a", 0, 0, 0], ["Li", "3b", 0, 0, 0.5], ["Hg", "6c", 0, 0, 0.1728], ["Cl", "18f", 0.0078, 0.3251, 0.5629]], "relaxed_in": "r²SCAN+rVV10", "starting_structure": "a calculated one from the Alexandria database"}, "values": {"r²SCAN_gap_without_the_coupling_eV": 3.09, "r²SCAN_gap_with_the_coupling_eV": 3.05, "valence_top_at": "zone-boundary point k = (0, 0, 1.5)", "conduction_bottom_at": "Γ", "valence_spin_splitting_meV": 0, "valence_spin_splitting_coefficient_α_eV_Å": 0, "conduction_spin_splitting_meV": 0, "conduction_spin_splitting_coefficient_α_eV_Å": 0}, "ground_state": {"method": "r²SCAN+rVV10", "program": "dft", "energy_above_hull_meV_per_atom": 47, "magnetic_order": "none"}, "notes_on_the_results": {"notes": ["Without the coupling, neither edge is a threefold level that lies clear of the other bands, so no split-off energy is given.", "The remaining notes are on the crystal's structure and ground state.", "The crystal's relaxation began in space group P-1 with 10 atoms in the primitive cell, and ended within 0.03 Å of the higher symmetry of space group R-3."]}, "run_times": {"this_property": ["r²SCAN single point (10 atoms, 48 k-points): 16 s on 4 vCPUs (Intel Xeon).", "r²SCAN single point (10 atoms, 144 k-points): 8 s on 16 vCPUs (Intel Xeon).", "r²SCAN single point with band energies (10 atoms, 48 k-points, bands at 179 k-points): 7 s on 16 vCPUs (AMD EPYC).", "r²SCAN single point with band energies (10 atoms, 48 k-points, bands at 29 k-points): 20 s on 4 vCPUs (Intel Xeon).", "r²SCAN+SOC single point with band energies (10 atoms, 48 k-points, with a search for the band edges over many further k-points): 17 s on 16 vCPUs (Intel Xeon).", "Together these used 11 vCPU-minutes."]}}